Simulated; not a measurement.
{"formula": "TaO(AsO4)", "space_group": "Pnma", "property": "electronic permittivity and Born charges", "method": {"name": "HSE06 perturbation theory, with the ions held, on the structure from r²SCAN", "program": "dft", "known_error": "In our tests of HSE06 on 19 crystals without moments, the electronic permittivity was typically 2% from the measured one, and at worst 35% too low."}, "notes": ["The indices and the reflectance, at normal incidence, hold well below the gap and above the vibrations, and the polarisability is by Clausius and Mossotti's relation. A single permittivity is a mean over directions, and the single index and the reflectance follow from the mean electronic permittivity. The principal indices are listed lowest first, and the birefringence is their spread.", "Tensors have x along a and y in the plane of a and b, and a Born tensor is that of the atom at its site's listed position, with a row for each direction of the field. An element's sites are numbered in the structure's order.", "The values leave out spin–orbit coupling.", "The remaining notes are on the crystal's structure and ground state.", "In a wide-gap oxide of Ti, V, Nb, Ta, Mo or W, the gap in r²SCAN is typically 0 to 15% below the measured edge of absorption, by our tests."], "caution": "Some of these results are doubtful; see the notes after them.", "structure": {"cell": {"a": 11.662, "b": 5.508, "c": 6.874}, "sites": [["Ta", "4c", 0.0589, 0.25, 0.161], ["As", "4c", 0.346, 0.25, 0.9723], ["O", "4a", 0, 0, 0], ["O", "4c", 0.2049, 0.25, 0.0183], ["O", "4c", 0.4142, 0.25, 0.1866], ["O", "8d", 0.1229, 0.0008, 0.3483]], "relaxed_in": "r²SCAN", "starting_structure": "a calculated one from the Materials Project"}, "values": {"electronic_permittivity": 3.28, "refractive_index": 1.81, "principal_refractive_indices": [1.777, 1.806, 1.854], "birefringence": 0.077, "reflectance_below_the_gap": 0.083, "electronic_polarisability_Å3_per_formula_unit": 11.4, "electronic_permittivity_tensor": [[3.16, 0, 0], [0, 3.44, 0], [0, 0, 3.26]], "born_charges_e": [{"site": "Ta", "mean": 7.76, "tensor": [[6.99, 0, 0.13], [0, 8.65, 0], [0.06, 0, 7.63]]}, {"site": "As", "mean": 4.62, "tensor": [[4.94, 0, 0.02], [0, 4.29, 0], [-0.38, 0, 4.62]]}, {"site": "O1", "mean": -3.09, "tensor": [[-1.74, -1.41, -1.12], [-1.67, -4.58, -2.67], [-1.13, -2.32, -2.96]]}, {"site": "O2", "mean": -2.41, "tensor": [[-4.48, 0, 1.42], [0, -1.12, 0], [1.2, 0, -1.63]]}, {"site": "O3", "mean": -2.26, "tensor": [[-2.78, 0, -1.46], [0, -1.11, 0], [-1.82, 0, -2.89]]}, {"site": "O4", "mean": -2.3, "tensor": [[-1.46, 0.71, -0.58], [0.78, -3.06, 1.53], [-0.65, 1.5, -2.39]]}]}, "ground_state": {"method": "r²SCAN", "program": "dft", "energy_above_hull_meV_per_atom": 9, "magnetic_order": "none"}, "notes_on_the_results": {"notes": ["The structure's stability wasn't tested in HSE06. In r²SCAN a vibration at Γ is imaginary, at 66i cm⁻¹.", "The remaining notes are on the crystal's structure and ground state.", "The crystal lies 9 meV per atom above another structure of this formula, one from our own calculations in space group Cmc2_1."]}, "run_times": {"this_property": ["HSE06 single point (28 atoms, 8 k-points): 16 s on 16 vCPUs (AMD EPYC).", "HSE06 DFPT permittivity and Born charges with their ground state (28 atoms, 8 k-points): 5.5 min on 16 vCPUs (AMD EPYC).", "Together these used 93 vCPU-minutes."]}}